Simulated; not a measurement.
{"formula": "Ti5SiB2", "space_group": "I4/mcm", "property": "magnetic moments under pressure", "method": {"name": "r²SCAN, from cells of slightly less and more volume with the shape and atoms relaxed, at 0 K", "program": "dft", "known_error": "In our tests of r²SCAN on three strongly magnetic metals, the net moment's fall with pressure was within 12% of the measured one in two of them, but three times too small in YFe₂, and in 29 crystals whose d ln m/d ln V was 1 or more, another meta-GGA found no magnetic order in half, and typically differed by a factor of two in the rest."}, "notes": ["The remaining notes are on the crystal's structure and ground state.", "r²SCAN can give a metal moments that are too large, or that the real one lacks, and can choose the wrong order."], "values": {"log_moment_slope_with_log_volume": 0.92, "hydrostatic_bulk_modulus_GPa": 161}, "structure": {"cell": {"a": 6.122, "c": 11.467}, "sites": [["Ti", "4c", 0, 0, 0], ["Ti", "16l", 0.1723, 0.6723, 0.1358], ["Si", "4a", 0, 0, 0.25], ["B", "8h", 0.3917, 0.8917, 0]], "relaxed_in": "r²SCAN", "starting_structure": "a calculated one from the Open Quantum Materials Database"}, "ground_state": {"method": "r²SCAN", "program": "dft", "energy_above_hull_meV_per_atom": 45, "magnetic_order": "ferromagnetic"}, "notes_on_the_results": {"notes": ["With 2% less and more volume (steps of 0.02 in ln V), and the shape and atoms relaxed, in the same magnetic order, the pressure changes by +3.37 and −3.09 GPa, which is a bulk modulus of 161 GPa. Each 1% of volume changes a by 0.31% and c by 0.38%.", "The integral of the spin density's size, which is 0.57 μB per atom, changes by −1.77% when squeezed and by +1.92% when stretched, so d ln m/d ln V is 0.92. The net moment changes by −0.058 and +0.064 μB per formula unit."]}, "run_times": {"this_property": ["r²SCAN relaxation in a fixed cell, 5 runs (16 atoms, 432 k-points, spin-polarised): from 27 s (1 step) to 71 s (4 steps) on 16 vCPUs (Intel Xeon), summing to 3.3 min."]}}